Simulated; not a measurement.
{"formula": "YbAl2", "space_group": "Fd-3m", "property": "relaxed structure and ground state", "method": {"name": "PBE+D3", "program": "dft", "in_general": "The crystal is relaxed with density functional theory in a plane-wave PAW code, using PBE+D3, with spin. That is PBE, a GGA functional, with the D3(BJ) correction for dispersion forces. DFT starts from a learned potential's guess (PET-MAD or PET-OMat) where that lies near the starting structure, and from the starting structure too where the guess goes far. A few collinear magnetic orders are tried wherever a moment survives, and the relaxation keeps the starting symmetry unless such an order lowers it. All this is at 0 K, for perfectly ordered crystals, without zero-point energy, spin–orbit coupling or a Hubbard U."}, "notes": ["Yb's 4f electrons are in the valence. Functionals often place such levels poorly, and we haven't tested PBE+D3 on them."], "values": {"volume_Å3_per_atom": 19.48, "density_g_per_cm3": 6.45, "formation_energy_eV_per_atom": -0.443, "band_gap_eV": 0.0, "magnetic_order": "none"}, "structure": {"origin_choice": 2, "cell": {"a": 7.762}, "sites": [["Yb", "8a", 0.125, 0.125, 0.125], ["Al", "16d", 0.5, 0.5, 0.5]], "relaxed_in": "PBE+D3", "starting_structure": "a calculated one from the Materials Project", "before_relaxation": {"space_group": "Fd-3m", "origin_choice": 2, "cell": {"a": 7.973}, "sites": [["Yb", "8a", 0.125, 0.125, 0.125], ["Al", "16d", 0.5, 0.5, 0.5]]}}, "notes_on_the_results": {"notes": ["Relaxed YbAl₂: space group Fd-3m, 6 atoms in the primitive cell, 19.48 Å³ per atom, 6.45 g/cm³", "Neighbours: Yb has 12 Al at 3.22 Å and 4 Yb at 3.36 Å. Al has 6 Al at 2.74 Å and 6 Yb at 3.22 Å [icosahedron].", "Formation energy: −0.443 eV per atom, from fcc Yb (space group Fm-3m) and fcc Al (space group Fm-3m).", "Magnetism: no moments. No lower state came from starting with parallel or opposed spins.", "Band gap (PBE+D3): none, so it is a metal. The density of states at the Fermi level, averaged over about 0.1 eV, is 0.88 per eV per atom."]}, "run_times": {"this_calculation": ["PBE+D3 single point, 12 runs: from 2 s (6 atoms, 8×8×8 k-mesh, light settings) to 57 s (12 atoms, 216 k-points, spin-polarised, light settings) on 4 vCPUs, summing to 2.9 min.", "PBE+D3 relaxation (6 atoms, 7×7×7 k-mesh, 5 steps): 5 s on 4 vCPUs (AMD EPYC).", "PBE+D3 single point with band energies (6 atoms, 7×7×7 k-mesh, bands at 72 k-points): 8 s on 4 vCPUs (Intel Xeon).", "s-dftd3, D3 dispersion energies at several volumes (6 atoms): 1 s on 4 vCPUs (AMD EPYC).", "Together these used 13 vCPU-minutes."]}}